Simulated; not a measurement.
{"formula": "LaSc5Zn6", "space_group": "Immm", "property": "magnetic ground state among collinear orders", "method": {"name": "r²SCAN", "program": "dft", "known_error": "On metals with no moment on V to Ni or in an f shell in our tests, it told rightly whether a magnet has a net moment or is an antiferromagnet in 4 of 7, gave moments to 7 of 18 that have no magnetic order, and made weak magnets' moments several times too large. Its competing phases and elements may have used any of our builds. Put on one zero, their energies agreed within 0.13 meV per atom in nine of ten, but about one magnetic run in fifty ended in another state."}, "notes": ["The moments are spins alone, and a site's is that within a sphere whose radius is about 0.4 of its atom's shortest bond.", "A label such as Sc1 counts that element's sites, in the structure's order.", "The polarisation is averaged over about 0.1 eV."], "caution": "Some of these results are doubtful; see the notes after them.", "structure": {"cell": {"a": 4.807, "b": 6.848, "c": 14.421}, "sites": [["La", "2a", 0, 0, 0], ["Sc", "2d", 0.5, 0, 0.5], ["Sc", "4i", 0, 0, 0.3295], ["Sc", "4j", 0.5, 0, 0.1608], ["Zn", "4h", 0, 0.2136, 0.5], ["Zn", "8l", 0, 0.2717, 0.1752]], "relaxed_in": "r²SCAN", "starting_structure": "a calculated one from the Alexandria database"}, "values": {"magnetic_order": "ferromagnetic", "kind_of_order_is_decided_in_this_method": false, "net_moment_μB_per_formula_unit": 0.88, "magnetisation_T": 0.043, "site_moments_μB": {"La": 0.12, "Sc1": 0.08, "Sc3": 0.1}, "spin_polarisation_at_fermi_level_percent": 13, "list_of_orders": [{"order": "parallel spins", "energy_meV_per_magnetic_atom": 0}, {"order": "no moments", "energy_meV_per_magnetic_atom": 0.9}]}, "ground_state": {"method": "r²SCAN", "program": "dft", "energy_above_hull_meV_per_atom": 52}, "notes_on_the_results": {"notes": ["By their coarse meshes of k-points, the list's energies can be several meV off.", "The magnetic order is undecided, since the lowest states are too close to rank with confidence. One of them has no moments, and the values are for another. DFT often gives a metal weak moments that the real one lacks, so this one's may not be real.", "This is the lowest state found from nine collinear starts. The list's distances and energies, per magnetic atom, are from rougher runs with fewer k-points, on the structure relaxed from parallel spins. With the two compared states relaxed and with the full k-points, the best other state lies 0.7 meV per magnetic atom higher. The atoms that count as magnetic here are all of the La and 3/5 of the Sc."]}}